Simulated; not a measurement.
{"formula": "Ba3SrO4", "space_group": "Cmmm", "property": "lattice thermal conductivity", "of": {"temperature_K": 600}, "method": {"name": "the phonons' Boltzmann equation with three-phonon, four-phonon and isotope scattering, and wave-like tunnelling between branches, on forces from r²SCAN", "program": "The DFT code, phono3py 4.13 and FourPhonon 1.3, with our own scripts for the force constants", "known_error": "In our tests near 300 K, some in PBEsol, crystals that were too anharmonic for this method or had imaginary modes came out at 0.3 to 4 times the measured value."}, "notes": ["Ba and Sr are ordered here on sites with like surroundings, over which a real sample may mix them at random. The conductivity is the ordered model's. Scattering by disorder is left out, so the disordered alloy's may be several times lower, above all where it mixes unlike masses.", "An element's sites are numbered in the order in which the structure lists them.", "Wavevectors q are in the reciprocal axes of the conventional cell.", "The remaining notes are on the crystal's structure and ground state.", "The gap in r²SCAN is typically 20 to 30% too narrow, by our tests."], "caution": "Some of these results are doubtful; see the notes after them.", "values": {"conductivity_W_per_m_K": null}, "structure": {"cell": {"a": 7.719, "b": 10.903, "c": 3.853}, "sites": [["Ba", "2a", 0, 0, 0], ["Ba", "4f", 0.25, 0.25, 0.5], ["Sr", "2b", 0.5, 0, 0], ["O", "4h", 0.2595, 0, 0.5], ["O", "4i", 0, 0.2559, 0]], "relaxed_in": "r²SCAN", "starting_structure": "a calculated one from the Alexandria database"}, "ground_state": {"method": "r²SCAN", "program": "dft", "energy_above_hull_meV_per_atom": 24, "magnetic_order": "none"}, "notes_on_the_results": {"notes": ["The conductivity isn't settled, since at 600 K the calculated widths of its phonons are on average 27.9% of their frequencies, counting none as over 100%, and we trust this perturbation theory only up to 8%. Without four-phonon scattering, whose calculated rates are unsure once they are so high, the mean width would be 14.4%. The fitted force constants give no imaginary phonon.", "The solution itself came to 1.14 W/(m K), as a mean over directions. That and the figures below may be far off, and count as no values. In our tests, crystals that were too anharmonic mostly came out at 0.4 to 0.9 times their measured conductivities, but CuI at 4 times. The force constants were fitted to the forces in 140 randomly displaced supercells, with Born charges found by perturbation theory with r²SCAN.", "By direction, the solution came to 1.15 W/(m K) along a, 1.11 along b and 1.17 along c.", "The heat capacity is 2.01 MJ/(m³ K). In displacements as large as classical thermal motion's, the cubic forces are 25% of the harmonic ones. The strongest bonds set that figure, which says little of a loosely held atom. Over all the modes, most of which carry little heat, the phonons' widths are on average 27.9% of their frequencies, and would be 14.4% without four-phonon scattering. Four-phonon collisions make 34% of the scattering of those that carry the heat.", "Half of the heat is carried by phonons below 63 cm⁻¹, and nine tenths below 346, in a spectrum that reaches 422. Half is carried by free paths of over 1.7 nm, in modes that hold 2.4% of the heat capacity. Half is carried by phonons that are faster than 2.4 km/s, and half by those that live longer than 0.81 ps. These medians follow whichever modes still carry the heat, so more scattering can raise them.", "By frequency, in steps of 50 cm⁻¹ from zero, the shares of the heat are 42, 24, 5, 2, 5, 5, 7 and 8%, with 1% above 400. By branch, counted from the lowest at each wavevector, the first 6 carry 20, 18, 16, 2, 3 and 3%, and the other 18 together 38%.", "These are the 8 modes with the largest shares of the heat on this mesh of 1,530 wavevectors, each with its number of equivalent wavevectors, its frequency, speed and lifetime, and their joint share: branch 2 at q = (0, 1/5, 0), ×2, 16 cm⁻¹, 2.5 km/s, 40 ps, 2.7%; branch 1 at q = (0, 1/5, 0), ×2, 15 cm⁻¹, 2.5 km/s, 41 ps, 2.6%; branch 1 at q = (0, 0, 1/17), ×2, 13 cm⁻¹, 2.5 km/s, 49 ps, 2.6%; branch 1 at q = (1/9, 0, 0), ×2, 12 cm⁻¹, 2.5 km/s, 45 ps, 2.2%; branch 1 at q = (1/9, 1/5, 1/17), ×8, 23 cm⁻¹, 2.4 km/s, 13 ps, 2.1%; branch 3 at q = (1/9, 0, 0), ×2, 23 cm⁻¹, 4.7 km/s, 12 ps, 2.0%; branch 1 at q = (1/9, 0, 1/17), ×4, 18 cm⁻¹, 2.4 km/s, 24 ps, 2.0%; branch 3 at q = (0, 0, 1/17), ×2, 24 cm⁻¹, 4.7 km/s, 9.6 ps, 1.8%. The modes nearest Γ also stand for the longer waves that the mesh misses, so their shares, and those of the lowest frequencies, depend on the mesh. The four-phonon rates are sampled at random, so the lifetime and share of a mode that is scattered mostly that way can be far off.", "It would be 39% higher without four-phonon scattering, the same with one isotope of each element, and 1% lower by relaxation times, which treat every collision as resisting the flow. Tunnelling between modes gives 40% of it, or 0.45 W/(m K), which is left out of the shares of the heat above. Our own correction for the longest sound waves, which phono3py's mesh samples poorly, gives 6% of the conductivity. In grains of 100 nm, whose walls scatter every phonon, it is 1.05 W/(m K), or 92% as much. Of the heat in those grains, tunnelling aside, half is carried below 76 cm⁻¹ and nine tenths below 354, and the lowest three branches carry 46%. With the bulk crystal's tunnelling, the conductivity within such a grain is 1.07 W/(m K) along a, 1.01 along b and 1.08 along c. Tunnelling isn't calculated again for the mean values without four-phonon scattering, with one isotope of each element and in grains, but is held at 0.45 W/(m K).", "By the fitted force constants, the lowest optical mode at Γ is 63 cm⁻¹, moving the atoms mostly along c, with 72% of its kinetic energy on Ba (65% on Ba1) and 26% on Sr; and the lowest mode of the waves that double the cell, at q = (1/2, 1/2, 0), is 47 cm⁻¹, with 99% of its kinetic energy on Ba (56% on Ba1 and 43% on Ba2).", "At 600 K its phonons are strongly damped. Heat then also shifts their frequencies, which is left out, and can change the value by a third or more.", "A separate calculation of its harmonic spectrum, by frozen waves, found no imaginary mode at its own wavevectors."]}, "run_times": {"this_property": ["Drawing of randomly displaced supercells: 1 s on 4 vCPUs (Intel Xeon).", "r²SCAN single point, 142 runs: from 8 s (24 atoms, 2×2×2 k-mesh) to 29 s (40 atoms, 2×2×2 k-mesh) on 4 vCPUs (AMD EPYC), summing to 38 min.", "r²SCAN single point, 2 runs (40 atoms, 9 k-points): 8 to 9 s each on 16 vCPUs (AMD EPYC).", "r²SCAN DFPT permittivity and Born charges with their ground state (8 atoms, 96 k-points, further k-points of its own for the field's response): 14 s on 16 vCPUs (AMD EPYC).", "phono3py and FourPhonon, phonon Boltzmann transport with three-phonon scattering and randomly sampled four-phonon processes, after a fit of force constants to given forces (8 atoms, 1,530 three-phonon q-points): 3.3 min on 16 vCPUs (Intel Xeon).", "Together these used 3.6 vCPU-hours."]}}